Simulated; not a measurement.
{"formula": "ZrNiZn11", "space_group": "C2/m", "property": "electric field gradients and quadrupole couplings", "method": {"name": "r²SCAN", "program": "our DFT code", "known_error": "In our tests on 74 crystals, 83 quadrupole couplings of various elements lay typically 10% from the measured ones, and within 25% four times in five, though small ones can be far off."}, "notes": ["The gradients are for atoms at rest. Vzz is the tensor's principal value of largest size. A coupling is the size of eQVzz/h, for the isotope's tabulated quadrupole moment Q (Stone, IAEA, INDC(NDS)-0833, 2021). A site's number counts its element's sites in the structure's order.", "The gradient at Ni is less sure than the known error says. In our repeats of gradients over 0.3 × 10²¹ V/m² that passed our other checks, our DFT code's and VASP's sizes differed by over a quarter at 17 of 48 sites of Ni and 12 of 44 of Ir, against 4% of all others."], "caution": "Some of these results are doubtful; see the notes after them.", "values": {"sites": {"Zr": {"Vzz_1e21_V_per_m2": -2.61, "asymmetry": 0.09, "isotope": "91Zr", "quadrupole_coupling_size_MHz": 11.1, "highest_NQR_line_MHz": 3.33}, "Ni": {"Vzz_1e21_V_per_m2": 1.43, "asymmetry": 0.08, "isotope": "61Ni", "quadrupole_coupling_size_MHz": 5.59, "highest_NQR_line_MHz": 2.8}, "Zn1": {"Vzz_1e21_V_per_m2": -4.38, "asymmetry": 0.8, "Vzz_axis": "towards a neighbouring Ni", "isotope": "67Zn", "quadrupole_coupling_size_MHz": 12.9, "highest_NQR_line_MHz": 3.53}, "Zn2": {"Vzz_1e21_V_per_m2": 2.04, "asymmetry": 0.53, "Vzz_axis": "at 85° to its shortest bond (to Zn)", "isotope": "67Zn", "quadrupole_coupling_size_MHz": 6.01, "highest_NQR_line_MHz": 1.72}, "Zn3": {"Vzz_1e21_V_per_m2": 3.0, "asymmetry": 0.89, "Vzz_axis": "at 88° to its shortest bond (to Ni)", "isotope": "67Zn", "quadrupole_coupling_size_MHz": 8.84, "highest_NQR_line_MHz": 2.38}, "Zn4": {"Vzz_1e21_V_per_m2": 3.52, "asymmetry": 0.48, "Vzz_axis": "at 76° to its shortest bond (to Ni)", "isotope": "67Zn", "quadrupole_coupling_size_MHz": 10.4, "highest_NQR_line_MHz": 2.99}}}, "structure": {"cell": {"a": 4.992, "b": 12.18, "c": 6.556, "beta": 112.28}, "sites": [["Zr", "2a", 0, 0, 0], ["Ni", "2c", 0, 0, 0.5], ["Zn", "2d", 0, 0.5, 0.5], ["Zn", "4e", 0.25, 0.25, 0], ["Zn", "8j", 0.1131, 0.3951, 0.2157], ["Zn", "8j", 0.1623, 0.1711, 0.3553]], "relaxed_in": "r²SCAN", "starting_structure": "a calculated one from the Alexandria database"}, "ground_state": {"method": "r²SCAN", "program": "our DFT code", "energy_above_hull_meV_per_atom": 18, "magnetic_order": "none"}, "notes_on_the_results": {"notes": ["At Zr and Ni, a coarser mesh of k-points may change the gradient by up to a quarter, or by 0.04 × 10²¹ V/m² where it is small.", "Where the asymmetry is near 1, Vzz's sign and axis say little."]}, "run_times": {"this_property": ["Our DFT code, r²SCAN single point with electric field gradients, 2 runs (13 atoms): 16 s (480 k-points) and 35 s (1,120 k-points) on 16 vCPUs (AMD EPYC)."]}}